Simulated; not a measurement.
{"material": "amorphous SiO₂/largely crystalline HfO₂ with an oxide layer of 75% La and 25% Ga", "family": "dipole layers between amorphous silica and largely crystalline hafnia", "design": {"dopant": "La", "codopant": "Ga", "share": 25}, "added_cations_1e14_per_cm2": {"Ga": 1.81, "La": 5.44}, "method": "Learned potentials made this structure. NEP89 quenched the two films, and PET-MAD relaxed them, and then, with every mass set to 25 u, melted the middle of the stack at 5000 K, held it at 3200 K for 4.5 ps, cooled it to 1400 K in 9 ps and then to 100 K, and relaxed it. r²SCAN at 500 eV (PAW, Γ point, dipole correction) then relaxed it for up to 12 steps, towards 0.12 eV/Å. Atoms tagged 0 stayed where the potentials put them, and those tagged 2 moved as one body. The undoped stacks' and crystalline oxides' values were calculated beforehand in the DFT code, with the same PAW files. A threshold shift is the vacuum step of a blank, which is the same stack with a layer of HfO₂, less this stack's.", "check_against_measurements": "This method missed its check: for six elements, differences between mean shifts were 0.32 V off, where 0.25 was allowed and predicting no change gives 0.44. That supports a large change's direction, and not its size. The other quantities are unchecked. No measured shift was compared for Ga.", "limits": "There is no silicon channel, gate metal or fixed charge, and the layer was put at the interface by hand. The potentials have no explicit long-range electrostatics. PET-MAD's energies favour large dipoles more than r²SCAN's do, so it probably exaggerates differences between layers. The slab's free faces can set its gap. The melt's height is fixed by an assumed volume for each oxide, which the added thickness mostly repeats.", "note": "This is one small glass. Its step scatters from glass to glass by 0.6 to 1.2 V, depending on the layer, so only the mean of many is a prediction. A state's shares are as the DFT code divides it among the atoms, and another division would give other shares.", "zero_of_the_shifts": "The blank only adds HfO₂ to HfO₂, which should shift nothing, yet its vacuum step lies 0.26 ± 0.05 V from that of the stack with no layer, for an unknown cause. So the zero of these shifts is unsure by about that much, and those from the blank were mostly more negative than the measured ones.", "threshold_shift_of_all_cells_V": {"mean": -0.557, "standard_error": 0.062, "cells": 128, "mean_from_the_stack_with_no_layer": -0.292}, "r2SCAN": {"vacuum_step_hafnia_less_silica_eV": -0.45, "slab_gap_eV": 4.298, "highest_filled_state_shares": {"O": 0.95, "Si": 0.0, "Hf": 0.04, "La": 0.0, "Ga": 0.0}, "lowest_empty_state_shares": {"O": 0.43, "Si": 0.0, "Hf": 0.51, "La": 0.06, "Ga": 0.0}, "threshold_shift_V": -0.945, "largest_force_left_eV_per_angstrom": 0.068, "dopants": {"Ga": {"effective_coordination_number": 4.42, "oxygen_bond_angstrom": 1.867, "share_of_its_oxygens_on_Si": 0.22, "share_of_its_oxygens_on_Hf": 0.78}, "La": {"effective_coordination_number": 5.38, "oxygen_bond_angstrom": 2.408, "share_of_its_oxygens_on_Si": 0.3, "share_of_its_oxygens_on_Hf": 0.76}}, "Si_O_Si_bridges": 42, "oxygens_on_one_Si": 12, "O_O_bonds": 0}, "structure_from_the_learned_potentials": {"cell_angstrom": [10.5, 10.5, 29.0], "elements": "O O Si O Si O O O O O Si Si O O O O O O O Si O O Si O O O O O Si O O O O Si O Si O Si O O Si O O O Si O O O Si O Si Si Si Si Si O O O O O O O O O Si Si Si Si O Si O Si O O O Hf O O O O O O O Hf Hf O O O O O Hf Hf O O O O O O Hf Hf O O Hf O Hf O O Hf Hf O Hf Hf O O Hf O Hf O O Hf O O O O O O Hf O Hf O O Hf O O O Hf O Hf Hf O O Hf Hf O O La O O Ga O O La O O O O La La La O La Ga O O", "tags": "11101100100001111100010011001010101110101001101101000000001100000111111121221212111222211121221111211111122112211222122221212222112211121122211211111111111111111111", "positions_angstrom": [[0.484, 2.993, 12.248], [10.325, 4.696, 9.589], [1.863, 0.661, 9.409], [2.556, 7.418, 8.609], [10.447, 1.915, 11.149], [7.305, 0.595, 13.221], [2.048, 0.667, 7.782], [3.734, 3.728, 5.848], [1.173, 9.637, 9.716], [0.396, 8.59, 7.564], [4.088, 7.032, 8.258], [5.14, 9.681, 6.729], [4.251, 5.845, 7.171], [0.137, 0.486, 11.865], [4.922, 10.323, 12.548], [7.187, 8.834, 14.609], [0.41, 7.276, 10.052], [0.997, 5.539, 12.022], [7.866, 5.01, 7.459], [4.957, 4.532, 6.532], [5.914, 10.472, 7.931], [8.208, 0.035, 9.277], [1.022, 4.642, 8.422], [4.654, 8.32, 7.468], [6.528, 1.327, 10.732], [6.54, 8.814, 10.141], [7.579, 8.41, 7.76], [7.849, 2.363, 8.198], [7.246, 10.443, 14.781], [9.134, 9.117, 5.687], [6.021, 0.703, 15.544], [1.551, 3.405, 7.51], [7.2, 4.127, 9.883], [1.189, 8.236, 8.912], [9.224, 5.627, 14.594], [0.822, 5.712, 10.451], [4.998, 7.591, 12.064], [7.139, 3.821, 8.278], [2.893, 3.642, 12.448], [9.204, 5.132, 5.316], [1.394, 4.195, 12.887], [6.347, 9.361, 5.654], [3.873, 10.435, 6.056], [2.107, 5.184, 9.539], [7.891, 4.701, 14.207], [7.524, 7.031, 5.573], [7.14, 6.465, 11.045], [0.76, 1.837, 9.736], [2.306, 0.413, 6.198], [3.038, 0.801, 10.449], [7.704, 5.474, 5.91], [7.001, 9.549, 8.754], [0.225, 5.644, 5.704], [2.143, 3.384, 5.968], [7.676, 8.526, 6.134], [5.615, 3.677, 7.749], [6.231, 4.824, 5.504], [2.024, 1.841, 5.465], [4.968, 6.759, 9.562], [8.919, 2.167, 10.728], [0.423, 7.21, 5.248], [0.58, 5.734, 7.297], [1.295, 9.807, 5.532], [1.266, 4.502, 5.139], [0.193, 8.676, 5.972], [5.848, 7.438, 10.75], [6.903, 4.862, 11.308], [7.817, 1.592, 9.715], [7.794, 4.362, 12.575], [4.524, 3.82, 12.755], [4.326, 8.446, 15.131], [6.009, 0.995, 12.277], [9.231, 6.94, 22.026], [2.395, 3.505, 19.262], [7.481, 9.693, 23.8], [5.734, 8.404, 23.42], [10.23, 8.237, 13.16], [2.235, 4.42, 21.836], [4.094, 0.583, 20.232], [3.985, 2.01, 23.859], [1.901, 7.047, 15.48], [1.421, 5.006, 17.32], [5.457, 8.123, 19.508], [9.237, 3.161, 23.424], [0.483, 0.576, 22.326], [5.739, 4.412, 21.84], [0.487, 2.01, 23.853], [4.681, 3.005, 17.352], [2.437, 1.232, 17.855], [6.045, 1.175, 18.322], [9.232, 8.405, 23.418], [8.63, 8.747, 19.906], [3.978, 9.694, 23.794], [7.482, 7.252, 23.847], [9.277, 5.795, 17.334], [8.06, 9.291, 18.05], [6.937, 4.546, 18.976], [10.364, 8.95, 18.995], [7.483, 5.821, 22.32], [3.382, 7.953, 16.78], [7.514, 10.45, 20.274], [2.569, 9.047, 13.125], [5.668, 10.054, 19.528], [0.644, 0.879, 20.18], [2.169, 5.586, 19.188], [3.98, 7.254, 23.846], [3.983, 4.449, 23.792], [0.868, 2.252, 18.844], [4.508, 1.047, 16.838], [0.478, 9.695, 23.791], [3.981, 5.823, 22.32], [1.116, 8.741, 14.463], [7.872, 6.809, 19.895], [7.487, 2.008, 23.861], [3.984, 0.576, 22.332], [0.485, 4.451, 23.788], [5.822, 6.355, 18.754], [5.737, 9.663, 21.842], [2.234, 6.942, 22.022], [5.737, 3.158, 23.427], [2.236, 1.69, 22.038], [4.202, 6.158, 17.373], [5.733, 6.936, 22.03], [2.336, 7.508, 18.585], [2.23, 9.666, 21.836], [9.235, 4.415, 21.837], [2.236, 3.162, 23.422], [5.736, 1.687, 22.045], [9.764, 9.615, 17.107], [0.925, 0.238, 14.521], [9.234, 1.691, 22.04], [7.484, 0.573, 22.333], [9.574, 3.24, 18.712], [3.144, 1.588, 15.345], [7.879, 3.408, 15.16], [2.232, 8.406, 23.416], [4.104, 5.534, 20.03], [8.984, 5.138, 19.147], [0.482, 5.825, 22.314], [7.488, 4.449, 23.795], [9.227, 9.666, 21.84], [7.791, 7.194, 15.596], [0.271, 5.877, 15.915], [0.483, 7.255, 23.842], [5.322, 4.61, 11.594], [7.926, 2.245, 17.079], [9.845, 7.962, 15.877], [0.343, 5.718, 20.061], [4.401, 8.68, 13.351], [10.451, 1.104, 17.252], [6.714, 7.034, 17.158], [2.651, 0.892, 12.786], [4.206, 9.682, 17.736], [4.615, 4.463, 14.176], [6.803, 5.854, 14.552], [8.54, 0.262, 15.722], [2.172, 9.655, 19.397], [9.481, 9.112, 11.455], [3.411, 4.301, 15.993], [1.259, 4.472, 14.463], [4.758, 3.112, 19.706], [1.612, 0.768, 16.172], [1.571, 9.372, 16.611], [5.082, 2.274, 12.726]]}, "structure_after_r2SCAN": {"cell_angstrom": [10.5, 10.5, 29.0], "elements": "O O Si O Si O O O O O Si Si O O O O O O O Si O O Si O O O O O Si O O O O Si O Si O Si O O Si O O O Si O O O Si O Si Si Si Si Si O O O O O O O O O Si Si Si Si O Si O Si O O O Hf O O O O O O O Hf Hf O O O O O Hf Hf O O O O O O Hf Hf O O Hf O Hf O O Hf Hf O Hf Hf O O Hf O Hf O O Hf O O O O O O Hf O Hf O O Hf O O O Hf O Hf Hf O O Hf Hf O O La O O Ga O O La O O O O La La La O La Ga O O", "tags": "11101100100001111100010011001010101110101001101101000000001100000111111121221212111222211121221111211111122112211222122221212222112211121122211211111111111111111111", "positions_angstrom": [[0.578, 2.858, 12.227], [10.307, 4.683, 9.558], [1.914, 0.636, 9.391], [2.556, 7.418, 8.609], [10.411, 1.819, 11.132], [7.447, 0.66, 12.972], [2.048, 0.667, 7.782], [3.734, 3.728, 5.848], [1.358, 9.614, 9.701], [0.396, 8.59, 7.564], [4.088, 7.032, 8.258], [5.14, 9.681, 6.729], [4.251, 5.845, 7.171], [-0.052, 0.37, 11.799], [5.04, 10.364, 12.376], [7.588, 8.908, 14.235], [0.388, 7.265, 10.001], [0.953, 5.474, 11.978], [7.866, 5.01, 7.459], [4.957, 4.532, 6.532], [5.914, 10.472, 7.931], [8.223, 0.014, 9.28], [1.022, 4.642, 8.422], [4.654, 8.32, 7.468], [6.518, 1.394, 10.591], [6.513, 8.837, 10.13], [7.579, 8.41, 7.76], [7.849, 2.363, 8.198], [7.416, 10.508, 14.541], [9.134, 9.117, 5.687], [6.078, 0.621, 15.174], [1.551, 3.405, 7.51], [7.246, 4.172, 9.838], [1.189, 8.236, 8.912], [9.367, 5.657, 14.413], [0.782, 5.73, 10.416], [5.058, 7.558, 12.025], [7.139, 3.821, 8.278], [2.958, 3.676, 12.34], [9.204, 5.132, 5.316], [1.434, 4.14, 12.789], [6.347, 9.361, 5.654], [3.873, 10.435, 6.056], [2.094, 5.183, 9.54], [8.0, 4.804, 14.025], [7.524, 7.031, 5.573], [7.204, 6.52, 10.976], [0.772, 1.757, 9.756], [2.306, 0.413, 6.198], [3.142, 0.9, 10.343], [7.704, 5.474, 5.91], [7.001, 9.549, 8.754], [0.225, 5.644, 5.704], [2.143, 3.384, 5.968], [7.676, 8.526, 6.134], [5.615, 3.677, 7.749], [6.231, 4.824, 5.504], [2.024, 1.841, 5.465], [5.004, 6.734, 9.525], [8.926, 2.222, 10.679], [0.423, 7.21, 5.248], [0.58, 5.734, 7.297], [1.295, 9.807, 5.532], [1.266, 4.502, 5.139], [0.193, 8.676, 5.972], [5.87, 7.428, 10.695], [6.96, 4.917, 11.228], [7.862, 1.584, 9.666], [7.906, 4.404, 12.426], [4.583, 3.878, 12.647], [4.541, 8.555, 14.971], [6.065, 1.075, 12.134], [9.463, 7.219, 21.629], [2.728, 3.687, 18.853], [7.713, 9.972, 23.403], [5.966, 8.683, 23.023], [10.394, 8.122, 12.96], [2.468, 4.699, 21.44], [4.328, 0.835, 19.844], [4.217, 2.289, 23.462], [2.083, 7.092, 15.265], [1.448, 5.071, 17.132], [5.708, 8.267, 19.187], [9.469, 3.44, 23.028], [0.715, 0.855, 21.929], [5.971, 4.691, 21.443], [0.719, 2.289, 23.456], [4.966, 3.046, 16.974], [2.642, 1.427, 17.476], [6.281, 1.211, 17.915], [9.464, 8.684, 23.022], [8.823, 8.883, 19.579], [4.21, 9.973, 23.397], [7.714, 7.531, 23.45], [9.313, 6.018, 17.05], [8.269, 9.186, 17.666], [7.142, 4.6, 18.635], [10.54, 9.211, 18.714], [7.715, 6.1, 21.923], [3.547, 8.014, 16.558], [7.758, 10.606, 19.843], [2.708, 9.098, 12.943], [5.867, 10.192, 19.192], [0.882, 1.188, 19.799], [2.423, 5.757, 18.915], [4.212, 7.533, 23.449], [4.215, 4.728, 23.395], [1.108, 2.502, 18.434], [4.672, 1.099, 16.502], [0.711, 9.974, 23.394], [4.213, 6.102, 21.923], [1.24, 8.744, 14.22], [8.003, 6.867, 19.632], [7.719, 2.287, 23.464], [4.216, 0.855, 21.935], [0.717, 4.73, 23.391], [6.022, 6.459, 18.544], [5.969, 9.942, 21.445], [2.466, 7.222, 21.625], [5.969, 3.437, 23.03], [2.468, 1.969, 21.641], [4.218, 6.166, 17.22], [5.965, 7.216, 21.633], [2.503, 7.687, 18.367], [2.462, 9.945, 21.439], [9.467, 4.694, 21.44], [2.468, 3.441, 23.025], [5.968, 1.966, 21.648], [9.96, 9.749, 16.792], [0.942, 0.22, 14.311], [9.466, 1.97, 21.644], [7.717, 0.852, 21.936], [9.767, 3.41, 18.388], [3.281, 1.6, 14.993], [7.902, 3.515, 14.961], [2.464, 8.685, 23.019], [4.348, 5.755, 19.748], [9.198, 5.268, 18.88], [0.714, 6.104, 21.918], [7.72, 4.728, 23.398], [9.459, 9.945, 21.443], [7.986, 7.252, 15.475], [0.417, 5.962, 15.694], [0.716, 7.534, 23.445], [5.379, 4.665, 11.487], [8.06, 2.434, 16.89], [10.061, 8.06, 15.634], [0.543, 5.924, 19.711], [4.512, 8.762, 13.206], [10.653, 1.255, 16.949], [6.667, 7.113, 16.834], [2.725, 0.934, 12.603], [4.366, 9.798, 17.486], [4.716, 4.559, 14.046], [6.982, 6.032, 14.31], [8.647, 0.405, 15.513], [2.356, 9.896, 19.038], [8.98, 9.151, 11.847], [3.489, 4.329, 15.846], [1.335, 4.428, 14.368], [5.034, 3.258, 19.345], [1.761, 0.845, 15.863], [1.773, 9.465, 16.374], [5.16, 2.337, 12.63]]}, "run_times": ["melt and quench of 2 cells with the learned potential PET-MAD, 64 runs (164 atoms): 2,234 to 7,259 s each on 4 vCPUs (AMD EPYC, Intel Xeon).", "r²SCAN relaxation, 128 runs (164 atoms): 120 to 1,363 s each on 16 vCPUs (AMD EPYC, Intel Xeon).", "HSE06 single point, 4 runs (164 atoms): 431 to 812 s each on 16 vCPUs (AMD EPYC, Intel Xeon)."]}